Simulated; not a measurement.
{"material": "amorphous In₅₄Ga₁₉Al₁₄Sn₁₃ oxide", "family": "amorphous oxide semiconductors", "design": {"base": "In", "second": "Al", "second_percent": 14, "third": "Sn", "third_percent": 13, "fourth": "Ga", "fourth_percent": 19}, "nominal_atomic_percent": {"Al": 5.46, "Ga": 7.41, "In": 21.05, "O": 61.01, "Sn": 5.07}, "method": "One cell of this glass, which learned potentials quenched from the melt and DFT then relaxed. One cell's values scatter about the glass's. Springs kept the hot anions from pairing. So fast a quench leaves more disorder than a real glass has, and the composition may really crystallise or unmix. VASP then calculated the cells in r²SCAN+rVV10 at one k-point, without spin. A cell counts as relaxed if no force is over 0.15 eV/Å. A learned potential proposes how the ions follow a strain or a field, and directions in which it slides are pinned. That can leave one cell's modulus a fifth too high. The moduli are Voigt's averages, an upper bound. Neighbours are counted within 1.32 times the cation's usual distance to its three nearest anions, and their means are over the cations. The mean bond length averages each kind of bond's median. The formation energy is from the elements' crystals and molecules, whose runs had their own cutoff and k-meshes, with no correction. The electrons' responses are plain r²SCAN's. The spectrum is of independent electrons on a finer mesh, with the empty bands raised by HSE06's shift. Tauc's line is fitted where α is 30,000 to 200,000 per cm, and no gap is given where it ends well below the cells' lowest transitions. The index is at 633 nm, from ε∞ in a finite field, with that spectrum's dispersion.", "check_against_measurements": {"summary": "Against measurements on dense films and bulk glasses of oxides and oxynitrides, this method's mean error, and its root-mean-square error in a change, were: density 1% low and 5% (45 cases); Young's modulus 18% low and 21% (29 cases); index 1% high and 3% (34 cases); dielectric constant κ 3% low and 37% (76 cases); Tauc gap 13% low and 23% (31 cases, and 1 with no value). Over amorphous materials of all sorts, they were 1% high and 2% for 50 bond lengths, and 1% high and 13% for 53 coordination numbers. No formation energy or thermal conductivity was compared.", "properties": {"density": {"bar": "met", "least_change_taken_as_resolved": "12%"}, "Young's modulus": {"bar": "missed, with an error in a change of 21% (23% among films), against a bar of 11% and 64% for predicting no change", "least_change_taken_as_resolved": "26%"}, "refractive index": {"bar": "missed, with an error in a change of 4.1% among films, against a bar of 3.5% and 19% for predicting no change", "least_change_taken_as_resolved": "7%"}, "dielectric constant κ": {"bar": "missed, with an error in a change of 37% (45% among films), against a bar of 15% and 90% for predicting no change", "least_change_taken_as_resolved": "57%"}, "mean bond length": {"bar": "missed, with an error in a change of 2.7% among films, against a bar of 2% and 22% for predicting no change", "least_change_taken_as_resolved": "4%"}, "mean coordination number": {"bar": "missed, with an error in a change of 13% (15% among films), against a bar of 10% and 69% for predicting no change", "least_change_taken_as_resolved": "17%"}}}, "atoms_in_the_cell": {"Al": 5, "Ga": 8, "In": 21, "O": 61, "Sn": 5}, "density_g_per_cm3": 6.076, "youngs_modulus_gpa": 105.02, "mean_coordination": 5.231, "mean_bond_length_angstrom": 2.055, "formation_energy_ev_per_atom": -1.987, "bulk_modulus_gpa": 85.497, "shear_modulus_gpa": 40.54, "failures": [], "structure_from_the_learned_potential": {"cubic_cell_side_angstrom": 10.872, "positions_angstrom": {"Al": [[8.913, 2.957, 5.465], [3.268, 9.464, 1.615], [4.565, 2.31, 5.423], [2.732, 8.296, 4.319], [0.676, 3.068, 3.181]], "Ga": [[7.108, 7.188, 9.817], [4.841, 10.406, 9.95], [0.538, 8.211, 1.94], [3.298, 1.138, 2.785], [6.242, 0.546, 1.357], [2.01, 6.545, 6.831], [4.035, 2.662, 10.619], [3.081, 5.138, 4.438]], "In": [[8.384, 1.717, 2.983], [5.404, 6.982, 2.074], [0.044, 0.133, 1.436], [2.247, 3.291, 7.686], [7.696, 5.551, 4.152], [1.974, 8.147, 10.058], [0.876, 0.388, 8.842], [6.671, 1.903, 8.089], [10.771, 5.3, 5.145], [4.356, 5.862, 9.604], [5.546, 9.916, 3.939], [5.223, 3.81, 2.475], [9.19, 4.158, 8.209], [8.31, 10.635, 9.773], [2.041, 5.665, 1.574], [9.775, 8.015, 7.976], [1.611, 0.811, 5.549], [6.728, 8.778, 7.189], [7.286, 3.551, 10.789], [10.251, 8.496, 4.773], [8.161, 9.037, 1.871]], "O": [[6.71, 8.205, 3.093], [2.355, 7.875, 1.379], [8.709, 8.859, 6.283], [2.624, 9.671, 5.47], [10.52, 3.26, 4.653], [9.46, 6.595, 4.137], [2.105, 9.752, 8.41], [7.831, 3.452, 4.088], [3.814, 2.507, 1.605], [6.743, 2.334, 1.614], [7.15, 10.828, 2.887], [8.264, 7.359, 0.5], [7.059, 4.031, 8.601], [1.8, 4.804, 6.271], [6.443, 10.209, 10.865], [0.324, 4.126, 8.787], [8.851, 10.744, 0.881], [1.151, 7.962, 3.727], [5.526, 7.113, 10.859], [2.49, 5.949, 10.412], [9.939, 10.276, 8.387], [3.1, 6.837, 5.268], [7.356, 0.012, 7.531], [0.272, 7.156, 6.457], [5.074, 9.581, 8.361], [8.878, 2.256, 7.19], [8.605, 1.188, 4.976], [0.127, 1.31, 10.489], [9.374, 4.248, 10.785], [0.04, 6.453, 1.439], [6.016, 6.681, 8.278], [1.147, 3.702, 1.448], [0.805, 1.704, 7.288], [4.635, 1.013, 4.221], [8.962, 4.684, 6.211], [3.479, 9.535, 10.73], [5.909, 2.884, 6.437], [3.286, 1.838, 6.502], [1.945, 1.955, 3.817], [10.012, 9.244, 2.788], [7.833, 1.801, 9.815], [3.995, 8.635, 3.127], [4.31, 3.772, 4.454], [1.442, 4.848, 3.607], [3.877, 5.612, 2.632], [6.663, 5.285, 2.3], [2.069, 10.651, 2.235], [0.413, 9.259, 0.329], [4.12, 4.58, 7.938], [10.346, 1.903, 2.382], [8.703, 6.19, 8.966], [3.067, 7.401, 8.033], [5.196, 4.131, 10.824], [4.943, 1.376, 9.642], [7.872, 8.655, 8.967], [5.218, 9.046, 5.827], [6.229, 5.971, 5.52], [2.415, 2.781, 9.769], [0.192, 7.241, 9.389], [10.812, 10.404, 5.617], [4.586, 10.783, 1.882]], "Sn": [[0.501, 3.237, 10.548], [9.825, 6.291, 10.682], [3.586, 9.198, 7.155], [9.178, 0.21, 6.6], [5.939, 4.909, 7.112]]}}, "structure_relaxed_by_dft": {"cubic_cell_side_angstrom": 10.85, "positions_angstrom": {"Al": [[8.865, 2.968, 5.449], [3.258, 9.45, 1.608], [4.567, 2.282, 5.432], [2.736, 8.266, 4.31], [0.67, 3.068, 3.185]], "Ga": [[7.098, 7.18, 9.789], [4.836, 10.389, 9.927], [0.542, 8.197, 1.934], [3.293, 1.139, 2.789], [6.234, 0.541, 1.353], [2.013, 6.517, 6.839], [4.026, 2.668, 10.606], [3.072, 5.115, 4.449]], "In": [[8.363, 1.716, 2.97], [5.379, 6.963, 2.051], [0.036, 0.134, 1.447], [2.245, 3.27, 7.669], [7.673, 5.567, 4.107], [1.971, 8.124, 10.028], [0.894, 0.39, 8.848], [6.637, 1.901, 8.103], [10.741, 5.301, 5.143], [4.344, 5.855, 9.559], [5.543, 9.876, 3.933], [5.232, 3.794, 2.512], [9.162, 4.156, 8.191], [8.316, 10.632, 9.762], [2.049, 5.646, 1.578], [9.761, 8.015, 7.96], [1.614, 0.796, 5.547], [6.722, 8.761, 7.177], [7.266, 3.57, 10.785], [10.24, 8.481, 4.767], [8.147, 9.008, 1.876]], "O": [[6.704, 8.15, 3.095], [2.365, 7.854, 1.366], [8.687, 8.839, 6.259], [2.622, 9.645, 5.45], [10.475, 3.267, 4.646], [9.445, 6.595, 4.116], [2.083, 9.713, 8.359], [7.779, 3.456, 4.067], [3.814, 2.51, 1.613], [6.719, 2.332, 1.613], [7.136, 10.794, 2.894], [8.256, 7.345, 0.505], [7.032, 4.041, 8.591], [1.796, 4.779, 6.253], [6.442, 10.175, 10.837], [0.325, 4.125, 8.767], [8.828, 10.739, 0.902], [1.156, 7.921, 3.72], [5.506, 7.113, 10.818], [2.483, 5.913, 10.39], [9.935, 10.267, 8.369], [3.106, 6.825, 5.28], [7.341, 0.022, 7.515], [0.275, 7.143, 6.452], [5.069, 9.575, 8.331], [8.855, 2.269, 7.172], [8.589, 1.193, 4.96], [0.105, 1.308, 10.478], [9.356, 4.241, 10.781], [0.048, 6.436, 1.435], [6.018, 6.684, 8.223], [1.149, 3.692, 1.451], [0.794, 1.696, 7.275], [4.628, 0.991, 4.225], [8.905, 4.697, 6.193], [3.445, 9.545, 10.697], [5.913, 2.868, 6.424], [3.298, 1.792, 6.518], [1.937, 1.958, 3.828], [10.001, 9.238, 2.787], [7.835, 1.819, 9.81], [3.99, 8.61, 3.111], [4.291, 3.733, 4.461], [1.431, 4.837, 3.601], [3.878, 5.592, 2.65], [6.663, 5.268, 2.239], [2.051, 10.624, 2.243], [0.412, 9.248, 0.313], [4.101, 4.575, 7.89], [10.327, 1.911, 2.38], [8.682, 6.181, 8.949], [3.085, 7.374, 8.043], [5.18, 4.141, 10.785], [4.944, 1.387, 9.614], [7.876, 8.654, 8.958], [5.212, 9.015, 5.809], [6.166, 5.938, 5.452], [2.397, 2.735, 9.748], [0.199, 7.219, 9.36], [10.791, 10.382, 5.6], [4.571, 10.759, 1.872]], "Sn": [[0.492, 3.234, 10.532], [9.811, 6.279, 10.66], [3.584, 9.166, 7.134], [9.165, 0.231, 6.59], [5.933, 4.902, 7.072]]}}, "run_times": ["melt and quench on the learned potential PET-MAD-S 1.6 (with VASP's single points, to correct its pressure), 6 runs (100 atoms): 2,076 to 2,981 s each on 16 vCPUs (AMD EPYC, Intel Xeon).", "r²SCAN+rVV10 relaxation in VASP, 6 runs (100 atoms): 1,168 to 5,683 s each on 16 vCPUs (AMD EPYC, Intel Xeon).", "r²SCAN response to a field in VASP, 4 runs (100 atoms): 1,216 to 2,974 s each on 16 vCPUs (AMD EPYC, Intel Xeon).", "r²SCAN+rVV10 force constants in VASP, 4 runs (100 atoms): 1,084 to 1,680 s each on 16 vCPUs (AMD EPYC, Intel Xeon).", "r²SCAN+rVV10 elastic constants in VASP, 6 runs (100 atoms): 2,378 to 2,889 s each on 16 vCPUs (AMD EPYC, Intel Xeon).", "HSE06 levels in VASP, 4 runs (100 atoms): 181 to 375 s each on 16 vCPUs (AMD EPYC, Intel Xeon).", "r²SCAN optical spectrum in VASP, 4 runs (100 atoms): 1,348 to 3,085 s each on 16 vCPUs (AMD EPYC, Intel Xeon)."]}